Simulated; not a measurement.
{"formula": "Mn3Ge", "space_group": "P6_3/mmc", "property": "dilute substitutional solute", "of": {"solute": "Sb"}, "method": {"name": "r²SCAN supercell, relaxed in a fixed cell and corrected for its strain", "program": "dft", "known_error": "In pure non-magnetic metals, plain r²SCAN missed 22 measured heats of solution by 0.13 eV on average and up to 0.5, 32 changes of volume by 0.6 Å³ and up to 3.8, with transition metals' the worst, and 18 bindings with a vacancy by 0.07 eV and up to 0.2, and all three heats at saturation were 0.3 to 0.7 eV too high; no compound was checked; no magnet was checked in this functional."}, "notes": ["One atom of Sb took the place of one of Ge or Mn in a ferrimagnetic supercell of 64 atoms that repeats every 10.3 Å, and the atoms were relaxed in the fixed cell. Each of three unlike sites was calculated.", "No site between the atoms was calculated. Each relaxation kept its starting symmetry, so a lower form with less would have been missed. Zero-point motion and the entropy of vibrations are left out.", "The remaining notes are on the crystal's structure and ground state.", "A real form can lie above another if it is made at high pressure or temperature. DFT can also misrank two forms, as r²SCAN puts rutile above anatase, and hcp Co above bcc.", "r²SCAN can give a metal moments that are too large, or that the real one lacks, and can choose the wrong order.", "r²SCAN's large moments on Mn made several metals' volumes over 5% too large in our tests."], "caution": "Some of these results are doubtful; see the notes after them.", "values": {"replaces": "Ge", "heat_of_solution_from_its_element_eV": 0.2, "chemical_potential_of_the_replaced_atom_for_that_heat_from_its_element_eV": -0.48, "heat_of_solution_at_saturation_eV": 0.62, "change_of_volume_Å3_per_solute_atom": 11.7}, "structure": {"cell": {"a": 5.35, "c": 4.41}, "sites": [["Mn", "6h", 0.8339, 0.6678, 0.25], ["Ge", "2c", "1/3", "2/3", 0.25]], "relaxed_in": "r²SCAN", "starting_structure": "a calculated one from the Materials Project"}, "ground_state": {"method": "r²SCAN", "program": "dft", "energy_above_hull_meV_per_atom": 36, "magnetic_order": "ferrimagnetic"}, "notes_on_the_results": {"notes": ["Its heat of solution on Ge is 0.20 eV, counted from rhombohedral Sb (space group R-3m). That is for the growth of the host that favours the solute most, with a chemical potential, counted from the element at 0 K, of −0.48 eV for Ge, in equilibrium with solid Mn₄Ge from our own calculations. It would be 1.91 eV on Mn and 1.92 eV on Mn, in the growth that favours each. At saturation the heat on Ge is 0.62 eV, with chemical potentials, counted from the elements at 0 K, of −0.42 eV for Sb and −0.48 eV for Ge, in equilibrium with solid Mn₄Ge from our own calculations and solid MnSb from the Materials Project. That heat depends on how stable solid Mn₄Ge really is, for which only a predicted structure was used. The higher that is, the less dissolves. The host lies 36 meV per atom above its competing phases, which set the chemical potentials. Its own atoms' are on average that much higher, and one element's may be several times that, which would shift the heats.", "Relaxing moves the nearest atoms: 12 Mn by 0.06 Å outwards on average. By the cell's stress and the host's bulk modulus, each atom of Sb would swell the crystal by 11.7 Å³, or 85% of a mean atom's volume. For the fixed cell's strain, 0.02 eV has been taken off its energy there. For so large a misfit, larger cells changed the heats by up to 0.2 eV in our tests. The Sb has next to no moment. It changes the crystal's net moment by −0.52 μB.", "The remaining notes are on the crystal's structure and ground state.", "Another structure of this formula, one from our own calculations in space group I4/mmm, lies 29 meV per atom below the crystal.", "A non-collinear magnetic order, of which none was calculated, is likely to be lower.", "In its magnetic order, a distortion strains the crystal by up to 0.6% and shifts atoms by up to 0.06 Å, which is averaged out in the structure that is given."]}, "run_times": {"this_property": ["Choice of a supercell: 2 s on 16 vCPUs (Intel Xeon).", "r²SCAN single point (8 atoms, 1,536 k-points, spin-polarised): 42 s on 4 vCPUs (Intel Xeon 6975P-C).", "r²SCAN single point, 4 runs (spin-polarised): from 21 s (8 atoms, 1,536 k-points) to 9.7 min (64 atoms, 192 k-points) on 16 vCPUs (AMD EPYC), summing to 17 min.", "r²SCAN single point (64 atoms, 192 k-points, spin-polarised): 6.2 min on 32 vCPUs (AMD EPYC).", "r²SCAN relaxation in a fixed cell, 6 runs (64 atoms, 3×3×3 k-mesh, spin-polarised): from 2.9 min (6 steps) to 4.8 min (5 steps) on 16 vCPUs (AMD EPYC), summing to 23 min.", "Together these used 14 vCPU-hours.", "Its runs, timed or not, include those on the perfect crystal, but not any shared ones behind its elements' energies and its competing phases."]}}